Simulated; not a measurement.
{"series": "Guests making the same hops into vacancies of amorphous Ti₄₂C₁₇N₄₁: hop 4, between sites of Ti", "what_changes": "the guest", "about": "These values are gathered from the members' own records, and the series may have further members that aren't given here. A pair of members is compared in the methods that have both. The methods disagree on it if two put it in opposite orders, each by more than any stated margin, and it's otherwise too close to tell if one is within that margin. Signs are counted likewise. A percentage is null where the mean size is within the margin. Agreement between methods doesn't show that they're right.", "quantities": [{"quantity": "the energy of putting the guest on that site, against both elements, in eV", "methods_and_checks": ["Plane-wave PAW DFT, on paths that a learned potential proposed, in cells of 100 to 120 atoms that learned potentials quenched. The other methods are single points on them, and PBEsol's and RPBE's are scaled to their own volumes. This sort of host hasn't been checked. In metallic glasses, changes between guests in the main method's mean activation over the host's own atom missed those in measured activation energies of diffusion by 105% of their size. Sites differ, and one guest's barriers in one host scatter by a median 60% of their mean."], "members": [{"member": "Li", "r²SCAN": 2.11, "PBEsol": 2.32, "RPBE": 1.82}, {"member": "Be", "r²SCAN": 2.2, "PBEsol": 2.25, "RPBE": 1.91}, {"member": "B", "r²SCAN": 3.13, "PBEsol": 2.97, "RPBE": 2.71}, {"member": "Na", "r²SCAN": 3.93, "PBEsol": 4.25, "RPBE": 3.72}, {"member": "Mg", "r²SCAN": 2.25, "PBEsol": 2.48, "RPBE": 2.13}, {"member": "Al", "r²SCAN": 1.93, "PBEsol": 2.04, "RPBE": 1.82}, {"member": "Si", "r²SCAN": 2.61, "PBEsol": 2.47, "RPBE": 2.38}, {"member": "P", "r²SCAN": 3.74, "PBEsol": 3.43, "RPBE": 3.44}, {"member": "K", "note": "With no vacancy beside it, the guest slid 2.1 Å off the site.", "r²SCAN": 4.63, "PBEsol": 4.64, "RPBE": 4.53}, {"member": "V", "r²SCAN": 1.04, "PBEsol": 0.93, "RPBE": 0.91}, {"member": "Cr"}, {"member": "Mn"}, {"member": "Co"}, {"member": "Ni"}, {"member": "Cu", "note": "With no vacancy beside it, the guest slid 1.1 Å off the site.", "r²SCAN": 3.0, "PBEsol": 3.03, "RPBE": 2.78}, {"member": "Zn", "note": "With no vacancy beside it, the guest slid 1.0 Å off the site.", "r²SCAN": 3.54, "PBEsol": 3.62, "RPBE": 3.3}, {"member": "Ga", "r²SCAN": 3.88, "PBEsol": 3.86, "RPBE": 3.67}, {"member": "Ge", "r²SCAN": 4.83, "PBEsol": 4.64, "RPBE": 4.45}, {"member": "Y", "r²SCAN": 1.8, "PBEsol": 1.77, "RPBE": 1.61}, {"member": "Zr", "r²SCAN": 0.57, "PBEsol": 0.54, "RPBE": 0.47}, {"member": "Nb", "r²SCAN": 1.15, "PBEsol": 1.01, "RPBE": 0.99}, {"member": "Mo", "r²SCAN": 2.45, "PBEsol": 2.16, "RPBE": 2.17}, {"member": "Ru", "PBEsol": 3.95, "RPBE": 3.82}, {"member": "Rh", "r²SCAN": 3.23, "PBEsol": 3.3, "RPBE": 3.0}, {"member": "Pd", "r²SCAN": 3.73, "PBEsol": 3.65, "RPBE": 3.41}, {"member": "Ag", "note": "With no vacancy beside it, the guest slid 2.2 Å off the site.", "r²SCAN": 4.17, "PBEsol": 4.04, "RPBE": 3.9}, {"member": "In", "r²SCAN": 5.42, "PBEsol": 5.44, "RPBE": 5.25}, {"member": "Sn", "r²SCAN": 6.01, "PBEsol": 5.77, "RPBE": 5.65}, {"member": "Sb", "r²SCAN": 6.41, "PBEsol": 6.1, "RPBE": 5.89}, {"member": "Hf", "r²SCAN": 0.45, "PBEsol": 0.47, "RPBE": 0.45}, {"member": "Ta", "r²SCAN": 1.06, "PBEsol": 0.93, "RPBE": 0.94}, {"member": "W", "r²SCAN": 2.67, "PBEsol": 2.28, "RPBE": 2.35}, {"member": "Re", "r²SCAN": 3.6, "PBEsol": 3.26, "RPBE": 3.29}, {"member": "Ir", "r²SCAN": 3.6, "PBEsol": 3.68, "RPBE": 3.36}, {"member": "Pt", "r²SCAN": 3.67, "PBEsol": 3.65, "RPBE": 3.37}, {"member": "Au", "note": "With no vacancy beside it, the guest slid 1.1 Å off the site.", "r²SCAN": 4.99, "PBEsol": 4.87, "RPBE": 4.61}, {"member": "Bi", "r²SCAN": 7.72, "PBEsol": 7.32, "RPBE": 7.05}]}, {"quantity": "the guest's binding to the vacancy, positive where they attract, in eV", "methods_and_checks": ["Plane-wave PAW DFT, on paths that a learned potential proposed, in cells of 100 to 120 atoms that learned potentials quenched. The other methods are single points on them, and PBEsol's and RPBE's are scaled to their own volumes. This sort of host hasn't been checked. In metallic glasses, changes between guests in the main method's mean activation over the host's own atom missed those in measured activation energies of diffusion by 105% of their size. Sites differ, and one guest's barriers in one host scatter by a median 60% of their mean."], "members": [{"member": "Li", "r²SCAN": 0.4, "PBEsol": 0.36, "RPBE": 0.38}, {"member": "Be", "note": "Its record lists a doubt.", "r²SCAN": 0.5, "PBEsol": 0.34, "RPBE": 0.53}, {"member": "B", "note": "The guest's places with and without the vacancy are 1.1 Å apart, so the difference between two sites might count as binding."}, {"member": "Na", "note": "The guest's places with and without the vacancy are 2.7 Å apart, so the difference between two sites would count as binding."}, {"member": "Mg", "r²SCAN": 0.24, "PBEsol": 0.21, "RPBE": 0.22}, {"member": "Al", "r²SCAN": 0.34, "PBEsol": 0.28, "RPBE": 0.31}, {"member": "Si", "note": "Its record lists a doubt.", "r²SCAN": -0.1, "PBEsol": 0.15, "RPBE": -0.17}, {"member": "P", "r²SCAN": 0.14, "RPBE": 0.11}, {"member": "K", "note": "The guest's places with and without the vacancy are 3.8 Å apart, so the difference between two sites would count as binding."}, {"member": "V", "r²SCAN": 0.11, "PBEsol": 0.09, "RPBE": 0.14}, {"member": "Cr"}, {"member": "Mn"}, {"member": "Co"}, {"member": "Ni"}, {"member": "Cu", "note": "Its record lists a doubt.", "r²SCAN": -0.1, "PBEsol": -0.12, "RPBE": -0.05}, {"member": "Zn", "note": "Its record lists a doubt.", "r²SCAN": 0.18, "PBEsol": 0.2, "RPBE": 0.14}, {"member": "Ga", "r²SCAN": 0.4, "PBEsol": 0.42, "RPBE": 0.37}, {"member": "Ge", "r²SCAN": 0.33, "PBEsol": 0.47, "RPBE": 0.19}, {"member": "Y", "r²SCAN": 0.48, "PBEsol": 0.46, "RPBE": 0.43}, {"member": "Zr", "r²SCAN": 0.21, "PBEsol": 0.2, "RPBE": 0.15}, {"member": "Nb", "r²SCAN": 0.01, "PBEsol": 0.05, "RPBE": -0.01}, {"member": "Mo", "r²SCAN": -0.15, "PBEsol": -0.06, "RPBE": -0.13}, {"member": "Ru", "PBEsol": 0.63, "RPBE": 0.61}, {"member": "Rh", "note": "The guest's places with and without the vacancy are 1.2 Å apart, so the difference between two sites might count as binding."}, {"member": "Pd", "note": "This start is only metastable, as a much lower minimum lies close to it."}, {"member": "Ag", "note": "The guest's places with and without the vacancy are 4.2 Å apart, so the difference between two sites would count as binding."}, {"member": "In", "r²SCAN": 0.19, "PBEsol": 0.1, "RPBE": 0.18}, {"member": "Sn", "note": "Its record lists a doubt.", "r²SCAN": 0.29, "PBEsol": 0.13, "RPBE": 0.22}, {"member": "Sb", "note": "The guest's places with and without the vacancy are 2.5 Å apart, so the difference between two sites would count as binding."}, {"member": "Hf", "r²SCAN": 0.19, "PBEsol": 0.18, "RPBE": 0.14}, {"member": "Ta", "r²SCAN": 0.05, "PBEsol": 0.1, "RPBE": 0.02}, {"member": "W", "r²SCAN": 0.04, "PBEsol": 0.01, "RPBE": 0.09}, {"member": "Re", "r²SCAN": -0.02, "PBEsol": 0.03, "RPBE": 0.07}, {"member": "Ir", "r²SCAN": -0.84, "PBEsol": -0.53, "RPBE": -0.7}, {"member": "Pt", "note": "The guest's places with and without the vacancy are 1.1 Å apart, so the difference between two sites might count as binding."}, {"member": "Au", "note": "The guest's places with and without the vacancy are 3.1 Å apart, so the difference between two sites would count as binding."}, {"member": "Bi", "note": "The guest's places with and without the vacancy are 3.4 Å apart, so the difference between two sites would count as binding."}]}, {"quantity": "the hop's barrier, in eV", "methods_and_checks": ["Plane-wave PAW DFT, on paths that a learned potential proposed, in cells of 100 to 120 atoms that learned potentials quenched. The other methods are single points on them, and PBEsol's and RPBE's are scaled to their own volumes. This sort of host hasn't been checked. In metallic glasses, changes between guests in the main method's mean activation over the host's own atom missed those in measured activation energies of diffusion by 105% of their size. Sites differ, and one guest's barriers in one host scatter by a median 60% of their mean."], "members": [{"member": "Li", "r²SCAN": 0.43, "PBEsol": 0.37, "RPBE": 0.4}, {"member": "Be", "note": "Its record lists a doubt.", "r²SCAN": 0.85, "PBEsol": 0.83, "RPBE": 0.87}, {"member": "B", "note": "Its record lists a doubt.", "r²SCAN": 1.24, "PBEsol": 1.18, "RPBE": 1.16}, {"member": "Na", "note": "From both sites the guest relaxed to within 1 Å of one place, so it makes no hop between them."}, {"member": "Mg", "r²SCAN": 0.36, "PBEsol": 0.3, "RPBE": 0.35}, {"member": "Al", "r²SCAN": 0.95, "PBEsol": 0.9, "RPBE": 0.91}, {"member": "Si", "note": "Its record lists a doubt.", "r²SCAN": 1.3, "PBEsol": 1.61, "RPBE": 1.31}, {"member": "P", "r²SCAN": 1.59, "PBEsol": 1.76, "RPBE": 1.46}, {"member": "K", "note": "From both sites the guest relaxed to within 1 Å of one place, so it makes no hop between them."}, {"member": "Ti", "r²SCAN": 1.29, "PBEsol": 1.15, "RPBE": 1.25}, {"member": "V", "r²SCAN": 1.57, "PBEsol": 1.65, "RPBE": 1.64}, {"member": "Cr"}, {"member": "Mn"}, {"member": "Co"}, {"member": "Ni"}, {"member": "Cu", "note": "Its record lists a doubt.", "r²SCAN": 0.87, "PBEsol": 0.83, "RPBE": 0.81}, {"member": "Zn", "note": "Its record lists a doubt.", "r²SCAN": 0.64, "PBEsol": 0.57, "RPBE": 0.64}, {"member": "Ga", "r²SCAN": 1.08, "PBEsol": 1.06, "RPBE": 1.02}, {"member": "Ge", "r²SCAN": 1.22, "PBEsol": 1.0, "RPBE": 0.9}, {"member": "Y", "r²SCAN": 0.12, "PBEsol": 0.11, "RPBE": 0.15}, {"member": "Zr", "r²SCAN": 0.99, "PBEsol": 0.87, "RPBE": 0.96}, {"member": "Nb", "r²SCAN": 1.55, "PBEsol": 1.43, "RPBE": 1.52}, {"member": "Mo", "r²SCAN": 1.59, "PBEsol": 1.59, "RPBE": 1.56}, {"member": "Ru", "r²SCAN": 1.63, "PBEsol": 1.76, "RPBE": 1.52}, {"member": "Rh", "r²SCAN": 1.07, "PBEsol": 1.06, "RPBE": 0.95}, {"member": "Pd", "note": "This start is only metastable, as a much lower minimum lies close to it."}, {"member": "Ag", "note": "From both sites the guest relaxed to within 1 Å of one place, so it makes no hop between them."}, {"member": "In", "r²SCAN": 0.26, "PBEsol": 0.15, "RPBE": 0.38}, {"member": "Sn", "note": "Its record lists a doubt.", "r²SCAN": 0.49, "PBEsol": 0.3, "RPBE": 0.56}, {"member": "Sb", "note": "Its record lists a doubt.", "r²SCAN": 0.8, "PBEsol": 0.74, "RPBE": 0.77}, {"member": "Hf", "r²SCAN": 1.23, "PBEsol": 1.08, "RPBE": 1.16}, {"member": "Ta", "r²SCAN": 1.77, "PBEsol": 1.6, "RPBE": 1.7}, {"member": "W", "r²SCAN": 2.0, "PBEsol": 1.85, "RPBE": 2.02}, {"member": "Re", "r²SCAN": 1.79, "PBEsol": 1.76, "RPBE": 1.82}, {"member": "Ir", "r²SCAN": 1.28, "PBEsol": 1.22, "RPBE": 1.15}, {"member": "Pt", "note": "Its record lists a doubt.", "r²SCAN": 0.11, "PBEsol": 0.12, "RPBE": 0.11}, {"member": "Au", "note": "From both sites the guest relaxed to within 1 Å of one place, so it makes no hop between them."}, {"member": "Bi", "note": "From both sites the guest relaxed to within 1 Å of one place, so it makes no hop between them."}]}, {"quantity": "the energy of forming the vacancy beside the guest and making the hop, over that for the host's own atom, in eV", "methods_and_checks": ["Plane-wave PAW DFT, on paths that a learned potential proposed, in cells of 100 to 120 atoms that learned potentials quenched. The other methods are single points on them, and PBEsol's and RPBE's are scaled to their own volumes. This sort of host hasn't been checked. In metallic glasses, changes between guests in the main method's mean activation over the host's own atom missed those in measured activation energies of diffusion by 105% of their size. Sites differ, and one guest's barriers in one host scatter by a median 60% of their mean."], "members": [{"member": "Li", "r²SCAN": -1.26, "PBEsol": -1.14, "RPBE": -1.22}, {"member": "Be", "note": "Its record lists a doubt.", "r²SCAN": -0.94, "RPBE": -0.9}, {"member": "B", "note": "The guest's places with and without the vacancy are 1.1 Å apart, so the difference between two sites might count as binding."}, {"member": "Na", "note": "From both sites the guest relaxed to within 1 Å of one place, so it makes no hop between them."}, {"member": "Mg", "r²SCAN": -1.17, "PBEsol": -1.06, "RPBE": -1.12}, {"member": "Al", "r²SCAN": -0.68, "PBEsol": -0.53}, {"member": "Si", "note": "Its record lists a doubt.", "r²SCAN": 0.11, "RPBE": 0.23}, {"member": "P", "r²SCAN": 0.16, "PBEsol": 0.3, "RPBE": 0.1}, {"member": "K", "note": "From both sites the guest relaxed to within 1 Å of one place, so it makes no hop between them."}, {"member": "V", "r²SCAN": 0.17, "PBEsol": 0.42, "RPBE": 0.26}, {"member": "Cr"}, {"member": "Mn"}, {"member": "Co"}, {"member": "Ni"}, {"member": "Cu", "note": "Its record lists a doubt.", "PBEsol": -0.2, "RPBE": -0.39}, {"member": "Zn", "note": "Its record lists a doubt.", "r²SCAN": -0.83, "PBEsol": -0.78, "RPBE": -0.75}, {"member": "Ga", "r²SCAN": -0.62, "PBEsol": -0.51, "RPBE": -0.59}, {"member": "Ge", "r²SCAN": -0.4, "PBEsol": -0.61, "RPBE": -0.54}, {"member": "Y", "r²SCAN": -1.66, "PBEsol": -1.5, "RPBE": -1.53}, {"member": "Zr", "r²SCAN": -0.52, "PBEsol": -0.48, "RPBE": -0.43}, {"member": "Nb", "r²SCAN": 0.25, "PBEsol": 0.23, "RPBE": 0.28}, {"member": "Mo", "r²SCAN": 0.44, "PBEsol": 0.5, "RPBE": 0.44}, {"member": "Ru", "PBEsol": -0.02, "RPBE": -0.33}, {"member": "Rh", "note": "The guest's places with and without the vacancy are 1.2 Å apart, so the difference between two sites might count as binding."}, {"member": "Pd", "note": "This start is only metastable, as a much lower minimum lies close to it."}, {"member": "Ag", "note": "From both sites the guest relaxed to within 1 Å of one place, so it makes no hop between them."}, {"member": "In", "r²SCAN": -1.21, "PBEsol": -1.1, "RPBE": -1.04}, {"member": "Sn", "note": "Its record lists a doubt.", "r²SCAN": -1.08, "PBEsol": -0.98, "RPBE": -0.91}, {"member": "Sb", "note": "The guest's places with and without the vacancy are 2.5 Å apart, so the difference between two sites would count as binding."}, {"member": "Hf", "r²SCAN": -0.25, "PBEsol": -0.25, "RPBE": -0.23}, {"member": "Ta", "r²SCAN": 0.43, "PBEsol": 0.35, "RPBE": 0.43}, {"member": "W", "PBEsol": 0.7, "RPBE": 0.68}, {"member": "Re", "r²SCAN": 0.52, "PBEsol": 0.58, "RPBE": 0.5}, {"member": "Ir", "r²SCAN": 0.83}, {"member": "Pt", "note": "The guest's places with and without the vacancy are 1.1 Å apart, so the difference between two sites might count as binding."}, {"member": "Au", "note": "From both sites the guest relaxed to within 1 Å of one place, so it makes no hop between them."}, {"member": "Bi", "note": "From both sites the guest relaxed to within 1 Å of one place, so it makes no hop between them."}]}]}